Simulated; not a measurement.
{"formula": "K2AgCu3F12", "space_group": "Cm", "property": "magnetic ground state among collinear orders", "method": {"name": "r²SCAN", "program": "dft", "known_error": "On oxides and halides that come out as metals without a U in our tests, it told rightly whether a magnet has a net moment or is an antiferromagnet in 25 of 44, and gave moments to 32 of 38 that have no magnetic order. Its competing phases and elements may have used any of our builds. Put on one zero, their energies agreed within 0.13 meV per atom in nine of ten, but about one magnetic run in fifty ended in another state."}, "notes": ["The moments are spins alone, and a site's is that within a sphere whose radius is about 0.4 of its atom's shortest bond.", "A label such as Cu2 counts that element's sites, in the structure's order.", "Without a U, r²SCAN can turn an insulating oxide or halide with moments into a metal.", "r²SCAN can give a metal moments that are too large, or that the real one lacks, and can choose the wrong order."], "caution": "Some of these results are doubtful; see the notes after them.", "structure": {"cell": {"a": 11.723, "b": 7.315, "c": 7.195, "beta": 124.19}, "sites": [["K", "2a", 0, 0, 0], ["K", "2a", 0.2115, 0, 0.7061], ["Ag", "2a", 0.6035, 0, 0.3535], ["Cu", "2a", 0.6052, 0, 0.8498], ["Cu", "4b", 0.355, 0.25, 0.3493], ["F", "2a", 0.2883, 0, 0.2986], ["F", "2a", 0.4676, 0, 0.8981], ["F", "2a", 0.7427, 0, 0.8004], ["F", "2a", 0.9225, 0, 0.4015], ["F", "4b", 0.0191, 0.3055, 0.6299], ["F", "4b", 0.1911, 0.3044, 0.0671], ["F", "4b", 0.2563, 0.2952, 0.4833], ["F", "4b", 0.4517, 0.2073, 0.2105]], "relaxed_in": "r²SCAN", "starting_structure": "a calculated one from the Alexandria database"}, "values": {"magnetic_order": "antiferromagnetic", "kind_of_order_is_decided_in_this_method": true, "net_moment_μB_per_formula_unit": 0.0, "site_moments_μB": {"Ag": [0.56, -0.56], "Cu2": [1.02, -1.02], "Cu1": [1.08, -1.08], "F4": [0.12, -0.12], "F1": [0.12, -0.12], "F3": [0.12, -0.12], "F2": [0.12, -0.12], "F8": [0.19, -0.19]}, "list_of_orders_from_another_structure_or_filling": [{"order": "spins opposed in 2/3 of the Ag–Cu pairs at 3.52 Å, 2/3 of the Cu–Cu pairs at 3.63 Å and 2/3 at 6.04 Å (0.4 μB on Ag)", "energy_meV_per_magnetic_atom": -41}, {"order": "the ground state's order (spins opposed in half of the Ag–Cu pairs at 3.52 Å, 2/3 of the Cu–Cu pairs at 3.63 Å and 1/3 at 6.04 Å)", "energy_meV_per_magnetic_atom": -38}, {"order": "spins opposed in 1/3 of the Ag–Cu pairs at 3.52 Å, 2/3 of the Cu–Cu pairs at 3.63 Å and 2/3 at 6.04 Å (0.4 μB on Ag)", "energy_meV_per_magnetic_atom": -37}, {"order": "parallel spins", "energy_meV_per_magnetic_atom": 0}, {"order": "Ag opposed to Cu (spins opposed in all of the Ag–Cu pairs at 3.52 Å, none of the Cu–Cu pairs at 3.63 Å and none at 6.04 Å)", "energy_meV_per_magnetic_atom": 5.8}]}, "ground_state": {"method": "r²SCAN", "program": "dft", "energy_above_hull_meV_per_atom": 8}, "notes_on_the_results": {"notes": ["By their coarse meshes of k-points, the list's energies can be several meV off.", "The runs in the list of orders had another structure, spin state or filling of the orbitals than the ground state, so their energies don't measure the coupling of its spins.", "The crystal's relaxation began in space group R-3m with 18 atoms in the primitive cell, and didn't keep that symmetry.", "Spins are parallel out to 3.43 Å, and opposed in all of the Ag–Cu2 pairs at 3.48 Å and in all of the Ag–Cu1 pairs at 3.56 Å. The pairs that F bridges at over 140° are Cu–F–Cu at 3.61 Å (141°), all opposed; and Cu–F–Cu at 3.66 Å (140 to 141°), all parallel.", "This is the lowest state found from 14 collinear starts. The list's distances and energies, per Ag or Cu atom, are from rougher runs with fewer k-points, on the structure to which parallel spins first relaxed. With the two compared states relaxed and with the full k-points, this state lies 31 meV per Ag or Cu atom below parallel spins. The order that is lowest in the list has no final run to set against this one, so the pattern of the opposed spins is in doubt. The list leaves out further states, from −24 up.", "Parallel spins gain 89 meV per Ag or Cu atom on leaving the crystal's symmetry, under which the electrons share a degenerate level's orbitals equally. That comes from filling some of those orbitals rather than others, together with the distortion, and mostly from the filling if the atoms hardly move. The comparison of the orders allows for it.", "The ground state's Fermi level lies about 0.5 eV above a gap of about 0.5 eV, with 2 electrons between them for every 36 atoms."]}}